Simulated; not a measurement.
{"formula": "Rh13Ir3", "space_group": "Amm2", "property": "orbital make-up of the electronic states", "method": {"name": "r²SCAN, with Löwdin's projections of the states", "program": "our DFT code", "known_error": "In our tests on 61 crystals, our DFT code and VASP agreed within 0.05 eV on a centre and 1 point on a share nine times in ten, but another choice of orbitals often changes a share by 10 to 60% of itself, and typically moves a centre by 0.1 eV, or by 0.3 for an early metal's d and 0.7 for a metal's p."}, "notes": ["Our DFT code projects the states on free atoms' orbitals, made orthogonal by Löwdin's method, and our own script averages over energy, so counts and shares are approximate.", "A shell's centre is the mean energy of the middle 80% of its filled states, over all its element's atoms, and its marks are the means around their 10% and 90% points. Its count includes its share of the bonds, so a formally empty shell has one too.", "Energies are from the Fermi level, and states are counted down to −12 eV. A shell may have gaps between its marks, so its centre is a mean and needn't be a level. Weight in a distant band can pull a mark far out, and the centre too.", "Densities of states are of both spins, and are converged to about 5%, except beside narrow peaks and in dips. Those at the Fermi level are averaged over about 0.1 eV, so beside a steep edge they take in its tail.", "The rest of the states lies in shells that aren't named, such as most elements' outer s, or in no orbital, as between the atoms. Most metals' empty p shells aren't projected on, so their neighbours' counts and shares take in part of that weight.", "These states are calculated without spin–orbit coupling, which would split Ir 5d."], "structure": {"cell": {"a": 5.413, "b": 8.733, "c": 9.378}, "sites": [["Rh", "2a", 0, 0, 0], ["Rh", "2a", 0, 0, 0.4969], ["Rh", "2b", 0.5, 0, 0.497], ["Rh", "4c", 0.2512, 0, 0.7487], ["Rh", "4d", 0, 0.2501, 0.1654], ["Rh", "4e", 0.5, 0.2483, 0.1646], ["Rh", "8f", 0.2498, 0.2492, 0.9149], ["Ir", "2b", 0.5, 0, 0.9995], ["Ir", "4c", 0.2501, 0, 0.2484]], "relaxed_in": "r²SCAN", "starting_structure": "a calculated one from the Alexandria database"}, "values": {"filled_shells": {"Rh 4d": {"electrons_per_atom": 8.1, "centre_eV": -3.26, "lower_mark_eV": -5.8, "upper_mark_eV": -0.7}, "Ir 5d": {"electrons_per_atom": 7.8, "centre_eV": -3.94, "lower_mark_eV": -6.4, "upper_mark_eV": -0.9}}, "states_at_the_fermi_level_per_eV_per_atom": 1.4, "mean_states_per_eV_per_atom_in_ranges_from_the_fermi_level": {"−1.5 to 0 eV": 1.06, "−0.3 to 0 eV": 1.35, "0 to 0.3 eV": 1.72, "0 to 1.5 eV": 1.09}, "shares_at_the_fermi_level_percent": {"Rh 4d": 82, "Ir 5d": 14, "the rest": 4}, "states_at_the_fermi_level_per_eV_per_atom_of_its_element": {"Rh 4d": 1.42, "Ir 5d": 1.04}}, "ground_state": {"method": "r²SCAN", "program": "our DFT code", "energy_above_hull_meV_per_atom": 54, "magnetic_order": "none"}, "notes_on_the_results": {"notes": ["Within 1.5 eV of the Fermi level the density of states, per eV and atom and averaged over about 0.1 eV, is highest (2.06) at +0.35 eV. It stays above half of that from −0.47 to +0.78 eV. Within 1.5 eV of the Fermi level it is lowest (0.24) at +1.20 eV."]}, "run_times": {"this_property": ["Our DFT code, r²SCAN single point with density of states (16 atoms, 252 k-points, 1,452-point k-mesh for the density of states): 3.6 min on 16 vCPUs (Intel Xeon)."]}}